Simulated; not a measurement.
{"formula": "Y3Mg3CuAuAl", "space_group": "P-6", "property": "optical response and colour of a metal", "method": {"name": "r²SCAN", "program": "dft", "known_error": "In our tests on 21 metals, its reflectance near 633 nm missed the measured one by 4 percentage points in the median, but by 19 to 28 in copper, TiN and AuAl₂, and in an earlier test by 38 in VN."}, "notes": ["The spectrum is that of independent particles, without local fields or spin–orbit coupling. The free electrons' damping isn't calculated, but taken as 0.1 eV. The transitions between bands are smeared by 0.1 eV, and their lifetimes, which would smooth peaks and dips, are left out.", "A reflectance is a flat surface's at normal incidence, and the colour is that of its mirror reflection in daylight. They and ε are means over polarisations. The film is free-standing and has that mean ε, and the sunlight is AM1.5G. The sphere is far smaller than the wavelength, and a value for a range is a mean over photon energy.", "The lowest plasmon is taken as the first energy at which ε₁ rises through zero with an ε₂ under 2, or under 5 if that zero is sharp. The strongest peak of energy loss can lie far higher. Over 8 eV ε₁ often grazes zero, so the plasmon can be many eV wide, and another zero could have counted. Its energy hasn't been tested against measurement."], "structure": {"cell": {"a": 7.685, "c": 3.981}, "sites": [["Y", "3j", 0.0123, 0.4144, 0], ["Mg", "3k", 0.2431, 0.2386, 0.5], ["Cu", "1a", 0, 0, 0], ["Au", "1d", "1/3", "2/3", 0.5], ["Al", "1f", "2/3", "1/3", 0.5]], "relaxed_in": "r²SCAN", "starting_structure": "a calculated one from the Open Quantum Materials Database"}, "values": {"unscreened_plasma_energy_of_free_electrons_eV": 3.46, "least_unscreened_plasma_energy_over_polarisations_eV": 2.14, "polarisation_of_plasmon_and_onset": "along c", "lowest_plasmon_eV": 12.22, "interband_onset_eV": null, "reflectance_percent": {"450 nm": 55, "550 nm": 67, "633 nm": 64, "650 nm": 64}, "permittivity_at_633_nm": {"ε1": -9.3, "ε2": 19}, "interband_ε2": {"0.5 eV": 55, "0.75 eV": 55, "1 eV": 35, "1.25 eV": 24, "1.5 eV": 29, "2 eV": 18, "3 eV": 7.5, "5 eV": 6.1}, "plasmonic_quality_−ε1/ε2_at_633_nm": 0.49, "colour_CIELAB": {"L*": 84, "a*": -3, "b*": 8, "C*": 9}, "sunlight_absorbed_by_an_opaque_piece_percent": 36, "daylight_through_a_10_nm_film_percent": 28, "width_of_hyperbolic_range_eV": 0.0, "absorption_of_a_small_sphere_in_water_um2_per_um3": {"400 to 700 nm": 23, "700 to 1350 nm": 5.1}, "mean_interband_ε2_from_800_to_2500_nm": 38}, "ground_state": {"method": "r²SCAN", "program": "dft", "energy_above_hull_meV_per_atom": 9, "magnetic_order": "none"}, "notes_on_the_results": {"notes": ["The free electrons' plasma energy is 3.46 eV (2.1 across c and 5.2 along c). The plasmon is given for light polarised along c, where the crystal conducts best. That polarisation's ε₁ first rises through zero at 3.99 eV, but with an ε₂ of 4.6 that is too damped to count as a plasmon. With such a loss a zero counts only if its width is under a fifth of its energy, and this one's width is 1.77 eV. The lowest zero that is sharp, or has little loss, is the plasmon at 12.22 eV.", "Up to 8 eV, the mean ε₂ of the transitions between bands has a local peak of 6.5 at 4.6 eV. For light polarised along c, the ε₂ of the transitions between bands is already over 1 at 0.3 eV, the lowest energy that is looked at, so no onset is given. A clear window, in which it stays under 1 just above the plasmon, is looked for only where the plasmon lies under 5 eV.", "At 633 nm, depending on the polarisation, it reflects 65% across c and 62% along c, a contrast of 2 points by the unrounded values.", "Between 0.5 and 5 eV, a small sphere of it in water absorbs with its most prominent peak at 3.64 eV, where its cross-section for each volume is 77 μm² per μm³ and ε is −3.0 + 4.4i for the polarisation that absorbs most. The sphere's plasmon needs ε₁ near −3.5 and a small ε₂.", "From 0.44 eV to 0.75 eV, ε₁ is negative for one polarisation and positive for another, and that is the widest of several such stretches. But to count as hyperbolic it has to be larger in size than ε₂ in both, and no such range is 0.05 eV wide. Within that stretch it comes nearest at 0.56 eV, where ε is 13 + 70i across c and −77 + 42i along c."]}, "run_times": {"this_property": ["r²SCAN single point with independent-particle optics (9 atoms, 396 k-points, 127 bands, k·p interpolation between the k-points): 1.8 min on 4 vCPUs (AMD EPYC)."]}}